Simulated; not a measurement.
{"formula": "Y2Ni4InSn3", "space_group": "P-4m2", "property": "electric field gradients and quadrupole couplings", "method": {"name": "r²SCAN", "program": "our DFT code", "known_error": "In our tests on 74 crystals, 83 quadrupole couplings of various elements lay typically 10% from the measured ones, and within 25% four times in five, though small ones can be far off."}, "notes": ["The gradients are for atoms at rest. Vzz is the tensor's principal value of largest size. A coupling is the size of eQVzz/h, for the isotope's tabulated quadrupole moment Q (Stone, IAEA, INDC(NDS)-0833, 2021). A site's number counts its element's sites in the structure's order.", "Spin–orbit coupling is left out, which can move the gradients at and beside In and Sn. In our tests it moved some heavy elements' by next to nothing, and Bi's in Bi₂Se₃ by over half."], "caution": "Some of these results are doubtful; see the notes after them.", "structure": {"cell": {"a": 4.328, "c": 10.182}, "sites": [["Y", "2g", 0, 0.5, 0.2385], ["Ni", "1a", 0, 0, 0], ["Ni", "1b", 0.5, 0.5, 0], ["Ni", "2g", 0, 0.5, 0.6339], ["In", "1c", 0.5, 0.5, 0.5], ["Sn", "1d", 0, 0, 0.5], ["Sn", "2g", 0, 0.5, 0.8739]], "relaxed_in": "r²SCAN", "starting_structure": "a guess, made by putting other elements into a known structure and scaling its cell"}, "values": {"sites": {"Y": {"Vzz_1e21_V_per_m2": 1.89, "asymmetry": 0.51}, "Ni1": {"Vzz_1e21_V_per_m2": null}, "Ni2": {"Vzz_1e21_V_per_m2": 0.39, "asymmetry": 0.0, "isotope": "61Ni", "quadrupole_coupling_size_MHz": 1.53, "highest_NQR_line_MHz": 0.763}, "Ni3": {"Vzz_1e21_V_per_m2": 0.36, "asymmetry": 0.45, "isotope": "61Ni", "quadrupole_coupling_size_MHz": 1.4, "highest_NQR_line_MHz": 0.722}, "In": {"Vzz_1e21_V_per_m2": -5.96, "asymmetry": 0.0, "Vzz_axis": "along c", "isotope": "115In", "quadrupole_coupling_size_MHz": 111, "highest_NQR_line_MHz": 18.6}, "Sn1": {"Vzz_1e21_V_per_m2": -5.9, "asymmetry": 0.0}, "Sn2": {"Vzz_1e21_V_per_m2": -0.34, "asymmetry": 0.35}}}, "ground_state": {"method": "r²SCAN", "program": "our DFT code", "energy_above_hull_meV_per_atom": 35, "magnetic_order": "none"}, "notes_on_the_results": {"notes": ["In 10²¹ V/m², Vzz comes out as +0.16 (asymmetry 0.00) at Ni1. That isn't given as a value, since it changes much with the k-points.", "By Löwdin's projections, In's p orbital along the axis of Vzz holds 0.95 electrons, and the two across it 0.75 each on average. These counts move charge from anions to cations, so they compare only between sites with like neighbours, and to about 0.03 electron. In our tests such counts followed large changes of a gradient, but not always those of about 10%.", "The gradient at Ni2 and Ni3 is less sure than the known error says. In our repeats of gradients over 0.3 × 10²¹ V/m² that passed our other checks, our DFT code's and VASP's sizes differed by over a quarter at 17 of 48 sites of Ni and 12 of 44 of Ir, against 4% of all others.", "At Y, Ni2, Ni3, Sn1 and Sn2, a coarser mesh of k-points may change the gradient by up to a quarter, or by 0.04 × 10²¹ V/m² where it is small."]}, "run_times": {"this_property": ["Our DFT code, r²SCAN single point with electric field gradients (10 atoms, 2,048 k-points): 45 s on 16 vCPUs (AMD EPYC).", "Our DFT code, r²SCAN single point with electric field gradients (10 atoms, 968 k-points): 82 s on 4 vCPUs (AMD EPYC).", "Our DFT code, r²SCAN single point (10 atoms, 486 k-points): 64 s on 4 vCPUs (AMD EPYC).", "Together these used 22 vCPU-minutes."]}}